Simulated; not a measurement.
{"formula": "LaTiGe3", "space_group": "P6_3/mmc", "property": "shifts of the vibrations at Γ with pressure", "method": {"name": "harmonic modes at Γ, from force constants by perturbation theory in r²SCAN, in cells with 2% less and more volume, with the shape and atoms relaxed", "program": "The DFT code, with our own scripts for the modes and their slopes", "known_error": "In our only test on a metal, Sb, the slope was nearly twice the measured one, while in 14 insulators without moments, half of 62 measured slopes, all under 10 cm⁻¹ per GPa, were met within 0.4."}, "notes": ["A Grüneisen parameter is −d ln ν/d ln V, and a slope is that times the frequency over the bulk modulus, both at zero pressure and 0 K.", "In our tests, two codes' Grüneisen parameters differed by up to 0.15 for lines above 170 cm⁻¹, and mostly by up to 0.4 for those from 90 to 150, and none under 90 was compared. For a line near 90 cm⁻¹ that pressure softens fast, they were −5.9 and −4.4.", "In our tests on 20 non-magnetic metals in r²SCAN, 1.5 times the k-points along each axis changed the highest line's Grüneisen parameter by 3% or less in 18, and by 10 and 14% in the other two.", "The k-points can move a metal's low modes far: in our tests a denser mesh raised one by half in one metal, and made a large imaginary one real in another."], "caution": "Some of these results are doubtful; see the notes after them.", "structure": {"cell": {"a": 6.298, "c": 5.945}, "sites": [["La", "2c", "1/3", "2/3", 0.25], ["Ti", "2a", 0, 0, 0], ["Ge", "6h", 0.8024, 0.6048, 0.25]], "relaxed_in": "r²SCAN", "starting_structure": "a calculated one from the Materials Project"}, "values": {"highest_mode_slope_cm-1_per_GPa": 7.2, "highest_mode_gruneisen_parameter": 2.39, "least_gruneisen_parameter_of_modes_from_50_cm-1": 0.8, "modes": [{"frequency_cm-1": 78, "symmetry": "E2g", "allowed_in": "Raman", "gruneisen_parameter": 1.5, "slope_cm-1_per_GPa": 1.2, "kinetic_energy_and_motion": "La 69%, Ge 31%"}, {"frequency_cm-1": 81, "symmetry": "B1g", "allowed_in": "neither Raman nor infrared", "gruneisen_parameter": 1.8, "slope_cm-1_per_GPa": 1.5, "kinetic_energy_and_motion": "La 83%, Ge 17%"}, {"frequency_cm-1": 121, "symmetry": "A2u", "allowed_in": "infrared", "gruneisen_parameter": 2.7, "slope_cm-1_per_GPa": 3.4, "kinetic_energy_and_motion": "La 66%, Ge 27%"}, {"frequency_cm-1": 127, "symmetry": "E1u", "allowed_in": "infrared", "gruneisen_parameter": 1.6, "slope_cm-1_per_GPa": 2.1, "kinetic_energy_and_motion": "La 51%, Ge 36%"}, {"frequency_cm-1": 133, "symmetry": "E1g", "allowed_in": "Raman", "gruneisen_parameter": 1.5, "slope_cm-1_per_GPa": 2.1, "kinetic_energy_and_motion": "Ge 100%"}, {"frequency_cm-1": 136, "symmetry": "A2g", "allowed_in": "neither Raman nor infrared", "gruneisen_parameter": 0.8, "slope_cm-1_per_GPa": 1.2, "kinetic_energy_and_motion": "Ge 100%"}, {"frequency_cm-1": 137, "symmetry": "E2u", "allowed_in": "neither Raman nor infrared", "gruneisen_parameter": 0.8, "slope_cm-1_per_GPa": 1.2, "kinetic_energy_and_motion": "Ge 94%"}, {"frequency_cm-1": 149, "symmetry": "B1u", "allowed_in": "neither Raman nor infrared", "gruneisen_parameter": 0.9, "slope_cm-1_per_GPa": 1.4, "kinetic_energy_and_motion": "Ge 100%"}, {"frequency_cm-1": 162, "symmetry": "B1g", "allowed_in": "neither Raman nor infrared", "gruneisen_parameter": 1.8, "slope_cm-1_per_GPa": 3.1, "kinetic_energy_and_motion": "Ge 83%, La 17%"}, {"frequency_cm-1": 164, "symmetry": "E2g", "allowed_in": "Raman", "gruneisen_parameter": 1.6, "slope_cm-1_per_GPa": 2.7, "kinetic_energy_and_motion": "Ge 78%, La 22%"}, {"frequency_cm-1": 187, "symmetry": "E1u", "allowed_in": "infrared", "gruneisen_parameter": 1.27, "slope_cm-1_per_GPa": 2.5, "kinetic_energy_and_motion": "Ge 82%, La 15%; stretches Ge–Ge"}, {"frequency_cm-1": 205, "symmetry": "E2g", "allowed_in": "Raman", "gruneisen_parameter": 1.63, "slope_cm-1_per_GPa": 3.5, "kinetic_energy_and_motion": "Ge 91%; stretches Ge–Ge"}, {"frequency_cm-1": 224, "symmetry": "A2u", "allowed_in": "infrared", "gruneisen_parameter": 1.84, "slope_cm-1_per_GPa": 4.3, "kinetic_energy_and_motion": "Ti 80%, Ge 19%; stretches Ti–Ge"}, {"frequency_cm-1": 225, "symmetry": "B2u", "allowed_in": "neither Raman nor infrared", "gruneisen_parameter": 1.48, "slope_cm-1_per_GPa": 3.5, "kinetic_energy_and_motion": "Ge 68%, Ti 32%; stretches Ge–Ge"}, {"frequency_cm-1": 256, "symmetry": "A1g", "allowed_in": "Raman", "gruneisen_parameter": 1.71, "slope_cm-1_per_GPa": 4.6, "kinetic_energy_and_motion": "Ge 100%; stretches Ge–Ge"}, {"frequency_cm-1": 267, "symmetry": "E2u", "allowed_in": "neither Raman nor infrared", "gruneisen_parameter": 1.73, "slope_cm-1_per_GPa": 4.8, "kinetic_energy_and_motion": "Ti 94%; stretches Ti–Ge"}, {"frequency_cm-1": 273, "symmetry": "E1u", "allowed_in": "infrared", "gruneisen_parameter": 1.86, "slope_cm-1_per_GPa": 5.3, "kinetic_energy_and_motion": "Ti 72%, Ge 28%; stretches Ti–Ge"}, {"frequency_cm-1": 288, "symmetry": "B2u", "allowed_in": "neither Raman nor infrared", "gruneisen_parameter": 2.39, "slope_cm-1_per_GPa": 7.2, "kinetic_energy_and_motion": "Ti 68%, Ge 32%; stretches Ti–Ge"}], "bulk_modulus_GPa": 96, "percent_change_of_axes_for_1_percent_of_volume": {"a": 0.29, "c": 0.42}}, "ground_state": {"method": "r²SCAN", "program": "dft", "energy_above_hull_meV_per_atom": 0, "magnetic_order": "none"}, "notes_on_the_results": {"notes": ["If it's really a metal, free electrons largely hide the infrared lines.", "A separate calculation of its harmonic spectrum, by frozen waves, found no imaginary mode at its own wavevectors."]}, "run_times": {"this_property": ["r²SCAN relaxation in a fixed cell, 5 runs (10 atoms, 576 k-points): from 8 s (1 step) to 14 s (2 steps) on 16 vCPUs (AMD EPYC), summing to 54 s.", "r²SCAN DFPT Γ-point phonons with their ground state, 3 runs (10 atoms, 576 k-points): 11 to 15 min each on 16 vCPUs (AMD EPYC), summing to 41 min.", "Together these used 11 vCPU-hours."]}}